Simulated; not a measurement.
{"material": "amorphous Hf₈₈Sr₁₂ oxynitride with 21% N", "family": "amorphous high-κ oxides", "design": {"base": "Hf", "second": "Sr", "second_percent": 12, "third": null, "third_percent": 0, "fourth": null, "fourth_percent": 0, "nitrogen": 21}, "nominal_atomic_percent": {"Hf": 32.58, "N": 13.23, "O": 49.76, "Sr": 4.44}, "method": "One cell of this glass, which learned potentials quenched from the melt and DFT then relaxed. One cell's values scatter about the glass's. Springs kept the hot anions from pairing. So fast a quench leaves more disorder than a real glass has, and the composition may really crystallise or unmix. VASP then calculated the cells in r²SCAN+rVV10 at one k-point, without spin. A cell counts as relaxed if no force is over 0.15 eV/Å. A learned potential proposes how the ions follow a strain or a field, and directions in which it slides are pinned. That can leave one cell's modulus a fifth too high. The moduli are Voigt's averages, an upper bound. Neighbours are counted within 1.32 times the cation's usual distance to its three nearest anions, and their means are over the cations. The mean bond length averages each kind of bond's median. The formation energy is from the elements' crystals and molecules, whose runs had their own cutoff and k-meshes, with no correction. The electrons' responses are plain r²SCAN's. The spectrum is of independent electrons on a finer mesh, with the empty bands raised by HSE06's shift. Tauc's line is fitted where α is 30,000 to 200,000 per cm, and no gap is given where it ends well below the cells' lowest transitions. The index is at 633 nm, from ε∞ in a finite field, with that spectrum's dispersion.", "check_against_measurements": {"summary": "Against measurements on dense films and bulk glasses of oxides and oxynitrides, this method's mean error, and its root-mean-square error in a change, were: density 1% low and 5% (45 cases); Young's modulus 18% low and 21% (29 cases); index 1% high and 3% (34 cases); dielectric constant κ 3% low and 37% (76 cases); Tauc gap 13% low and 23% (31 cases, and 1 with no value). Over amorphous materials of all sorts, they were 1% high and 2% for 50 bond lengths, and 1% high and 13% for 53 coordination numbers. No formation energy or thermal conductivity was compared.", "properties": {"density": {"bar": "met", "least_change_taken_as_resolved": "12%"}, "Young's modulus": {"bar": "missed, with an error in a change of 21% (23% among films), against a bar of 11% and 64% for predicting no change", "least_change_taken_as_resolved": "26%"}, "refractive index": {"bar": "missed, with an error in a change of 4.1% among films, against a bar of 3.5% and 19% for predicting no change", "least_change_taken_as_resolved": "7%"}, "dielectric constant κ": {"bar": "missed, with an error in a change of 37% (45% among films), against a bar of 15% and 90% for predicting no change", "least_change_taken_as_resolved": "57%"}, "Tauc gap": {"bar": "missed, with an error in a change of 23%, against a bar of 9% and 39% for predicting no change", "least_change_taken_as_resolved": "26%"}, "mean bond length": {"bar": "missed, with an error in a change of 2.7% among films, against a bar of 2% and 22% for predicting no change", "least_change_taken_as_resolved": "4%"}, "mean coordination number": {"bar": "missed, with an error in a change of 13% (15% among films), against a bar of 10% and 69% for predicting no change", "least_change_taken_as_resolved": "17%"}}}, "atoms_in_the_cell": {"Hf": 34, "N": 14, "O": 51, "Sr": 4}, "density_g_per_cm3": 9.31, "youngs_modulus_gpa": 159.769, "mean_coordination": 6.237, "mean_bond_length_angstrom": 2.18, "formation_energy_ev_per_atom": -3.264, "static_dielectric_constant": 20.224, "refractive_index": 2.231, "tauc_gap_ev": 4.027, "bulk_modulus_gpa": 145.193, "shear_modulus_gpa": 60.675, "electronic_dielectric_constant": 4.765, "hse06_gap_between_levels_at_gamma_ev": 4.042, "failures": [], "structure_from_the_learned_potential": {"cubic_cell_side_angstrom": 11.004, "positions_angstrom": {"Hf": [[7.622, 10.662, 8.224], [6.496, 3.376, 4.487], [1.941, 7.468, 5.13], [3.26, 3.487, 5.267], [8.707, 5.618, 4.561], [3.893, 1.394, 8.144], [0.214, 9.803, 2.845], [4.653, 9.632, 9.694], [5.226, 9.06, 6.44], [0.701, 2.161, 7.875], [5.31, 5.593, 0.192], [10.692, 5.982, 8.724], [4.989, 6.288, 5.168], [7.458, 7.122, 8.373], [7.875, 8.542, 3.61], [7.292, 10.369, 0.992], [3.207, 5.42, 2.634], [6.407, 2.02, 10.319], [3.094, 6.423, 8.088], [0.358, 4.827, 5.613], [5.752, 4.478, 7.817], [8.082, 6.813, 0.854], [9.993, 8.374, 5.986], [1.96, 9.659, 8.162], [8.738, 3.325, 7.69], [10.875, 6.178, 2.431], [6.1, 0.291, 4.416], [1.738, 0.109, 0.273], [8.391, 3.456, 1.322], [9.509, 1.151, 10.483], [10.027, 8.991, 10.916], [4.033, 2.311, 1.935], [2.092, 7.734, 0.064], [9.378, 0.497, 5.304]], "N": [[3.215, 8.164, 9.154], [9.514, 9.563, 4.266], [10.551, 3.959, 8.619], [3.638, 7.535, 6.396], [4.639, 4.444, 4.022], [6.393, 8.918, 8.309], [0.446, 8.052, 1.476], [8.523, 8.765, 1.401], [6.714, 10.145, 2.944], [8.13, 1.776, 8.977], [7.857, 1.438, 0.803], [1.409, 5.094, 1.857], [10.933, 6.843, 4.734], [8.651, 10.248, 10.02]], "O": [[4.462, 10.218, 4.787], [7.931, 3.909, 3.207], [1.619, 9.103, 4.098], [1.811, 10.922, 2.3], [3.546, 7.093, 3.736], [3.93, 10.233, 7.503], [9.499, 7.133, 10.18], [2.772, 2.409, 3.594], [5.104, 1.249, 0.657], [9.407, 5.269, 1.084], [3.655, 6.706, 0.944], [0.843, 9.283, 9.876], [6.785, 6.724, 10.231], [1.632, 0.465, 7.265], [8.74, 6.775, 2.91], [10.946, 0.7, 4.123], [0.964, 8.69, 6.713], [1.324, 3.086, 6.002], [6.694, 10.612, 6.247], [6.802, 3.243, 6.539], [7.803, 1.535, 4.647], [10.68, 10.788, 0.905], [3.044, 0.083, 9.598], [4.168, 4.149, 1.201], [9.444, 7.252, 7.678], [0.428, 1.215, 9.713], [5.961, 8.027, 4.698], [5.157, 2.878, 8.902], [5.722, 0.403, 9.094], [7.647, 4.926, 8.468], [10.421, 4.501, 3.787], [1.418, 6.211, 9.755], [2.484, 2.765, 8.565], [4.118, 1.917, 6.205], [9.929, 1.898, 6.716], [6.31, 6.395, 1.718], [4.472, 5.469, 9.293], [6.02, 6.488, 7.145], [4.065, 4.858, 6.691], [1.188, 5.998, 7.183], [10.165, 2.744, 0.712], [9.248, 10.183, 6.951], [5.447, 1.92, 3.432], [8.302, 7.45, 5.394], [6.807, 5.334, 4.989], [9.413, 4.719, 6.226], [6.752, 3.946, 0.158], [5.758, 9.376, 0.294], [2.359, 1.95, 0.82], [3.049, 9.464, 0.483], [2.151, 5.243, 4.65]], "Sr": [[4.383, 8.979, 2.507], [0.544, 2.54, 2.712], [2.34, 0.31, 4.921], [1.4, 3.805, 10.654]]}}, "structure_relaxed_by_dft": {"cubic_cell_side_angstrom": 10.985, "positions_angstrom": {"Hf": [[7.608, 10.659, 8.212], [6.499, 3.352, 4.488], [1.937, 7.449, 5.117], [3.264, 3.474, 5.262], [8.684, 5.61, 4.56], [3.891, 1.385, 8.121], [0.195, 9.803, 2.843], [4.648, 9.616, 9.678], [5.228, 9.01, 6.441], [0.707, 2.152, 7.85], [5.289, 5.585, 0.198], [10.666, 5.96, 8.684], [4.99, 6.269, 5.149], [7.469, 7.129, 8.397], [7.848, 8.529, 3.6], [7.243, 10.376, 0.997], [3.209, 5.389, 2.635], [6.399, 2.036, 10.291], [3.082, 6.395, 8.071], [0.361, 4.803, 5.577], [5.753, 4.494, 7.813], [8.044, 6.813, 0.863], [9.977, 8.374, 5.978], [1.964, 9.639, 8.151], [8.718, 3.324, 7.68], [10.85, 6.174, 2.415], [6.055, 0.293, 4.43], [1.73, 0.098, 0.262], [8.387, 3.471, 1.318], [9.505, 1.162, 10.48], [9.993, 8.974, 10.884], [4.023, 2.275, 1.912], [2.093, 7.709, 0.065], [9.34, 0.497, 5.29]], "N": [[3.201, 8.142, 9.143], [9.491, 9.555, 4.259], [10.547, 3.932, 8.614], [3.631, 7.512, 6.387], [4.646, 4.44, 4.016], [6.382, 8.918, 8.317], [0.428, 8.044, 1.46], [8.489, 8.764, 1.412], [6.688, 10.138, 2.948], [8.118, 1.769, 8.97], [7.851, 1.465, 0.803], [1.407, 5.079, 1.846], [10.914, 6.818, 4.714], [8.624, 10.239, 10.014]], "O": [[4.443, 10.171, 4.79], [7.916, 3.915, 3.204], [1.591, 9.087, 4.086], [1.819, 10.912, 2.299], [3.528, 7.07, 3.725], [3.941, 10.195, 7.501], [9.42, 7.138, 10.13], [2.777, 2.417, 3.571], [5.12, 1.201, 0.656], [9.397, 5.28, 1.062], [3.651, 6.693, 0.944], [0.834, 9.28, 9.861], [6.743, 6.723, 10.229], [1.674, 0.472, 7.253], [8.729, 6.757, 2.903], [10.914, 0.7, 4.111], [0.968, 8.672, 6.701], [1.329, 3.062, 5.981], [6.71, 10.575, 6.228], [6.802, 3.234, 6.556], [7.766, 1.545, 4.649], [10.659, 10.777, 0.904], [3.039, 0.083, 9.576], [4.173, 4.118, 1.203], [9.436, 7.251, 7.648], [0.443, 1.211, 9.689], [5.951, 8.0, 4.664], [5.15, 2.883, 8.878], [5.711, 0.413, 9.074], [7.649, 4.939, 8.469], [10.396, 4.481, 3.774], [1.387, 6.203, 9.736], [2.493, 2.777, 8.524], [4.138, 1.884, 6.171], [9.903, 1.905, 6.695], [6.278, 6.403, 1.744], [4.457, 5.45, 9.286], [6.012, 6.515, 7.158], [4.075, 4.845, 6.675], [1.18, 5.978, 7.152], [10.167, 2.758, 0.706], [9.256, 10.176, 6.947], [5.426, 1.915, 3.418], [8.285, 7.446, 5.379], [6.799, 5.299, 5.035], [9.409, 4.723, 6.232], [6.744, 3.957, 0.151], [5.74, 9.331, 0.305], [2.355, 1.94, 0.8], [3.04, 9.444, 0.482], [2.161, 5.215, 4.642]], "Sr": [[4.381, 8.939, 2.498], [0.555, 2.529, 2.701], [2.334, 0.306, 4.896], [1.403, 3.792, 10.624]]}}, "run_times": ["melt and quench on the learned potential PET-MAD-S 1.6 (with VASP's single points, to correct its pressure), 6 runs (97 to 105 atoms): 8,205 to 9,566 s each on 4 vCPUs (AMD EPYC).", "r²SCAN+rVV10 relaxation in VASP, 6 runs (97 to 105 atoms): 488 to 1,349 s each on 16 vCPUs (AMD EPYC, Intel Xeon).", "r²SCAN response to a field in VASP, 4 runs (97 to 105 atoms): 1,703 to 2,790 s each on 16 vCPUs (AMD EPYC).", "r²SCAN+rVV10 force constants in VASP, 4 runs (97 to 105 atoms): 564 to 662 s each on 16 vCPUs (AMD EPYC).", "r²SCAN+rVV10 elastic constants in VASP, 6 runs (97 to 105 atoms): 1,114 to 4,476 s each on 16 vCPUs (AMD EPYC).", "HSE06 levels in VASP, 4 runs (97 to 105 atoms): 319 to 508 s each on 16 vCPUs (AMD EPYC).", "r²SCAN optical spectrum in VASP, 4 runs (97 to 105 atoms): 680 to 1,052 s each on 16 vCPUs (AMD EPYC)."]}